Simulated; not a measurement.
{"formula": "TaRh3", "space_group": "Pm-3m", "property": "relaxed structure and ground state", "method": {"name": "AM05", "program": "VASP 6.6.1", "in_general": "The crystal is relaxed with density functional theory in VASP, a plane-wave PAW code, using AM05, a GGA functional, with spin. DFT starts from a learned potential's guess (PET-MAD or PET-OMat) where that lies near the starting structure, and from the starting structure too where the guess goes far. A few collinear magnetic orders are tried wherever a moment survives, and the relaxation keeps the starting symmetry unless such an order lowers it. All this is at 0 K, for perfectly ordered crystals, without zero-point energy, spin–orbit coupling, a Hubbard U or long-range dispersion forces. VASP gives the energies, forces and stresses, and our own optimiser moves the atoms and the cell, with the stress corrected for the finite cutoff."}, "structure": {"cell": {"a": 3.839}, "sites": [["Ta", "1a", 0, 0, 0], ["Rh", "3c", 0, 0.5, 0.5]], "relaxed_in": "AM05", "starting_structure": "a measured one from the Crystallography Open Database", "before_relaxation": {"space_group": "Pm-3m", "cell": {"a": 3.86}, "sites": [["Ta", "1a", 0, 0, 0], ["Rh", "3c", 0, 0.5, 0.5]]}}, "values": {"volume_Å3_per_atom": 14.14, "density_g_per_cm3": 14.37, "formation_energy_eV_per_atom": -0.622, "band_gap_eV": 0.0, "magnetic_order": "none"}, "measured": ["Measured at an unlisted temperature: a = 3.860 Å (Transactions of the American Institute of Mining, Metallurgical and Petroleum Engineers 215, 976, 1959; COD 1537859). The relaxed volume is 1.6% smaller."], "notes_on_the_results": {"notes": ["Relaxed TaRh₃: space group Pm-3m, 4 atoms in the primitive cell, 14.14 Å³ per atom, 14.37 g/cm³", "Neighbours: Ta has 12 Rh at 2.71 Å [cuboctahedron]. Rh has 4 Ta at 2.71 Å and 8 Rh at 2.71 Å [cuboctahedron]. The shortest Ta–Ta distance is 3.84 Å.", "Formation energy: −0.622 eV per atom, from bcc Ta (space group Im-3m) and fcc Rh (space group Fm-3m).", "Magnetism: no moments. No lower state came from starting with parallel spins.", "Band gap (AM05): none, so it is a metal. The density of states at the Fermi level, averaged over about 0.1 eV, is 0.49 per eV per atom."]}, "run_times": {"this_calculation": ["VASP, AM05 single point, 3 runs (4 atoms, light settings): from 14 s (5×5×5 k-mesh, spin-polarised) to 22 s (500 k-points, spin-polarised) on 16 vCPUs, summing to 51 s.", "The learned potential PET-OMat, finite-difference Hessian to precondition DFT's relaxation, 2 runs (4 atoms): 6 s each on 4 vCPUs (AMD EPYC).", "VASP, AM05 relaxation, 2 runs (4 atoms, 3 steps): 32 s (500 k-points) and 87 s (2,048 k-points) on 16 vCPUs.", "VASP, AM05 single point with band energies (4 atoms, 686 k-points, bands at 85 k-points): 40 s on 16 vCPUs (AMD EPYC).", "Together these used 57 vCPU-minutes."]}}